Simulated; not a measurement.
{"series": "A molecule breaks one of a surface atom's bonds (the etchant: X₂; the proton's relay: none; the surface: Si₀.₅Ge₀.₅(100)-(2×1), with one X on each dimer atom; the site: atom 50, (*Si)₂(*SiX)GeX; the bond: to *SiX (a dimer bond); the atom's end groups: X; the atom's bonds to the solid: 3)", "what_changes": "the halogen X", "about": "These values are gathered from the members' own records, and the series may have further members that aren't given here. A pair of members is compared in the methods that have both. The methods disagree on it if two put it in opposite orders, each by more than any stated margin, and it's otherwise too close to tell if one is within that margin. Signs are counted likewise. A percentage is null where the mean size is within the margin. Agreement between methods doesn't show that they're right.", "quantities": [{"quantity": "the adsorption energy, in eV", "methods_and_checks": [{"for": ["F"], "about": "Plane-wave PAW DFT on slabs in the DFT code, with no zero-point terms. A learned potential proposed the structures, r²SCAN+rVV10 converged them, and any other method is a single point on those. Where 17 saddles from the same search were set against experiments, mostly for small molecules on silicon and metals, r²SCAN+rVV10's energy from the gas was off by 0.38 eV on average (70% of their mean size), and too low in 16. Against seven measured activation energies of eliminations from silanes, halodisilanes and germanes in the gas, r²SCAN+rVV10 with zero-point terms was off by 0.18 eV on average (8%), and missed our mark on the changes between like reactions (0.28 eV off, or about 100% of their mean size). On those molecules ωB97M-V (7%) and CCSD(T) (5%) met our marks. The highest step of one atom's removal didn't predict the measured activation energies of eight whole etches of Si and SiO₂, and missed our mark. Three of those, all by halogens or their atoms, had a stage for which no path to a stable product was found, and the other five were off by 0.8 eV on average (about 80%). RPBE has no dispersion term, so can put a state that dispersion binds, as it does a large adsorbed molecule, far too high. The methods' agreement is therefore also counted without it."}, {"for": ["Cl"], "about": "Plane-wave PAW DFT on slabs in the DFT code, with no zero-point terms. A learned potential proposed the structures, r²SCAN+rVV10 converged them, and any other method is a single point on those. Where 17 saddles from the same search were set against experiments, mostly for small molecules on silicon and metals, r²SCAN+rVV10's energy from the gas was off by 0.38 eV on average (70% of their mean size), and too low in 16. Against seven measured activation energies of eliminations from silanes, halodisilanes and germanes in the gas, r²SCAN+rVV10 with zero-point terms was off by 0.18 eV on average (8%), and missed our mark on the changes between like reactions (0.28 eV off, or about 100% of their mean size). On those molecules ωB97M-V (7%) and CCSD(T) (5%) met our marks. The highest step of one atom's removal didn't predict the measured activation energies of eight whole etches of Si and SiO₂, and missed our mark. Three of those, all by halogens or their atoms, had a stage for which no path to a stable product was found, and the other five were off by 0.8 eV on average (about 80%). RPBE has no dispersion term, so can put a state that dispersion binds, as it does a large adsorbed molecule, far too high. The methods' agreement is therefore also counted without it. A value “on a cluster” is a hybrid's on the slab, corrected to the named method on a cluster that is cut from it, and so isn't independent of that hybrid's."}], "members": [{"member": "F", "note": "Its own record lists a doubt. A search for the etchant's first reaction there has a record of its own.", "r²SCAN+rVV10": -0.28, "HSE06-D3(BJ)": -0.04, "rev-vdW-DF2": -0.19, "RPBE": 0.18}]}, {"quantity": "the reaction energy, in eV", "methods_and_checks": [{"for": ["F"], "about": "Plane-wave PAW DFT on slabs in the DFT code, with no zero-point terms. A learned potential proposed the structures, r²SCAN+rVV10 converged them, and any other method is a single point on those. Where 17 saddles from the same search were set against experiments, mostly for small molecules on silicon and metals, r²SCAN+rVV10's energy from the gas was off by 0.38 eV on average (70% of their mean size), and too low in 16. Against seven measured activation energies of eliminations from silanes, halodisilanes and germanes in the gas, r²SCAN+rVV10 with zero-point terms was off by 0.18 eV on average (8%), and missed our mark on the changes between like reactions (0.28 eV off, or about 100% of their mean size). On those molecules ωB97M-V (7%) and CCSD(T) (5%) met our marks. The highest step of one atom's removal didn't predict the measured activation energies of eight whole etches of Si and SiO₂, and missed our mark. Three of those, all by halogens or their atoms, had a stage for which no path to a stable product was found, and the other five were off by 0.8 eV on average (about 80%). RPBE has no dispersion term, so can put a state that dispersion binds, as it does a large adsorbed molecule, far too high. The methods' agreement is therefore also counted without it."}, {"for": ["Cl"], "about": "Plane-wave PAW DFT on slabs in the DFT code, with no zero-point terms. A learned potential proposed the structures, r²SCAN+rVV10 converged them, and any other method is a single point on those. Where 17 saddles from the same search were set against experiments, mostly for small molecules on silicon and metals, r²SCAN+rVV10's energy from the gas was off by 0.38 eV on average (70% of their mean size), and too low in 16. Against seven measured activation energies of eliminations from silanes, halodisilanes and germanes in the gas, r²SCAN+rVV10 with zero-point terms was off by 0.18 eV on average (8%), and missed our mark on the changes between like reactions (0.28 eV off, or about 100% of their mean size). On those molecules ωB97M-V (7%) and CCSD(T) (5%) met our marks. The highest step of one atom's removal didn't predict the measured activation energies of eight whole etches of Si and SiO₂, and missed our mark. Three of those, all by halogens or their atoms, had a stage for which no path to a stable product was found, and the other five were off by 0.8 eV on average (about 80%). RPBE has no dispersion term, so can put a state that dispersion binds, as it does a large adsorbed molecule, far too high. The methods' agreement is therefore also counted without it. A value “on a cluster” is a hybrid's on the slab, corrected to the named method on a cluster that is cut from it, and so isn't independent of that hybrid's."}], "members": [{"member": "F", "note": "Its own record lists a doubt. A search for the etchant's first reaction there has a record of its own.", "r²SCAN+rVV10": -7.71, "HSE06-D3(BJ)": -7.41, "rev-vdW-DF2": -7.2, "RPBE": -6.51, "ωB97M-V": -7.79}]}]}